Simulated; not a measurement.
{"fragment": "NH", "formula": "HN", "face": "CoSi₂(110)", "about": "Part of a network of reactions for the thermal atomic layer deposition of CoSi2 on itself. The slab was cut from the crystal at rev-vdW-DF2's lattice (a = 5.349 Å), and is 7.6 Å thick, with its lowest 60% of atoms held and Co and Si outermost. In rev-vdW-DF2 its surface energy is 16% above that of the lowest face that was tried, (111), at chemical potentials midway between those of the film's equilibria with its two neighbouring solids. In rev-vdW-DF2's tests of this slab with Cl, CO and an adatom, a finer k-mesh than the energies' moved an energy of adsorption by up to 0.03 eV (1.8%), a wider cell (where the site was the same) by 0.02 eV (1.3%), and more held layers by 0.03 eV (1.8%), where the percentages are of those energies' mean size.", "method": "Plane-wave PAW DFT. rev-vdW-DF2 made the structures and vibrations, from starts that learned potentials proposed, and r²SCAN+rVV10, optB88-vdW and RPBE are single points on those structures. optB88-vdW is close kin to rev-vdW-DF2, so their agreement shows little, and RPBE has no dispersion, so it binds large fragments too weakly. A star marks what is adsorbed. Each fragment is alone in its cell on a clean face, where a film that grows is crowded and rough. Energies are electronic, with no zero-point energy unless they say so. The slab is Co30Si60, with its lowest 54 atoms held, in a cell of 1.21 nm² by 22.5 Å, with a dipole correction. Its k-mesh is 2×2 shifted for structures and 3×3 shifted for energies, which are extrapolated from a Gaussian smearing of 0.2 eV. Each energy had a search for lower electronic states. rev-vdW-DF2's also tested for a magnet, and the other methods have spin only where it found one. Free molecules and solids were relaxed in rev-vdW-DF2 too, in cells and meshes of their own, and each method has one cutoff for them and the slab. Atoms count as bonded within 1.22 times the sum of their covalent radii plus 0.1 Å, and hollows of different stacking aren't told apart. Wavenumbers are with the slab held still, so by the reduced mass the stretch of a bond to one of its atoms is too low, by up to about half where that atom is much the lighter.", "search": "The learned potential PET-MAD relaxed 32 starts, which were made by docking it at random sites. It then tried 16 changes to the lowest. Another learned potential relaxed 48 more starts. DFT relaxed 2 of the proposed structures.", "known_errors": ["Against 9 binding energies of H, O and small molecules on Ru, Rh and Ir, derived from measurements, the mean absolute error was 0.33 eV (29% of the mean size) in rev-vdW-DF2, 0.49 (43%) in r²SCAN+rVV10, 0.33 (29%) in optB88-vdW and 0.29 (25%) in RPBE. In rev-vdW-DF2, all of them were too strong. RPBE's error is mostly that of NH₃ and two alkanes, which it binds too weakly or not at all. In rev-vdW-DF2, 7 differences between them of over 0.2 eV (0.61 on average) were 25% off, and 100% had the right sign. So rev-vdW-DF2 missed our pass mark (0.2 eV and 25%, with differences under 50% off and 85% right in sign). Trends between faces are barely tested. No measured case had a halogen, a precursor or a large ligand, or was on Mo or a compound.", "A random 75 early fragments were searched again, about three times as hard and from another seed. In rev-vdW-DF2 that found a state over 0.1 eV lower (3% of a mean formation energy) in 6 of them, by at most 0.8 eV. The larger ones among them had had about 50 to 65 starts on PET-MAD, where later ones have 112."], "formation_energy_eV": {"reaction": "NH3(g) → NH* + H2(g)", "rev-vdW-DF2": -0.67, "r²SCAN+rVV10": -0.73, "optB88-vdW": -0.75, "RPBE": -0.26, "range": "0.49 eV, 81% of their mean size (0.08 eV without RPBE)", "signs": "agree"}, "in_rev-vdW-DF2": {"bonded": "N to 2 Si", "bonds_to_the_slab_Å": {"N1–Si(s)": [1.75, 1.75]}, "own_bonds_Å": {"N1–H2": 1.02}, "bader_charge_e": -1.46, "bader_charges_e": {"N1": -1.85, "H2": 0.39}, "work_function_eV": {"clean": 5.09, "with_it": 4.84}, "largest_move_of_a_slab_atom_Å": 0.07, "wavenumbers_cm-1": "189 335 569 624 972 3446", "structure_Å": "N1 0.00 0.00 1.11; H2 0.00 0.00 2.13; Si(s) -1.27 -0.45 -0.02; Si(s) 1.27 0.45 -0.02"}, "run_times": ["a search for a fragment's poses with the learned potential PET-MAD (92 atoms): 151 s on 16 vCPUs (AMD EPYC).", "relaxations with a learned potential, and not DFT (92 atoms): 6 s on one shared H100.", "rev-vdW-DF2 relaxation of a slab, 3 runs (90 to 92 atoms): 25 to 192 s each on 16 vCPUs (AMD EPYC, Intel Xeon).", "rev-vdW-DF2 single point on a slab, with a search for lower electronic states, 3 runs (90 to 92 atoms): 28 to 492 s each on 16 vCPUs (AMD EPYC, Intel Xeon).", "r²SCAN+rVV10 single point on a slab, with a search for lower electronic states, 2 runs (90 to 92 atoms): 234 to 272 s each on 16 vCPUs (Intel Xeon).", "optB88-vdW single point on a slab, with a search for lower electronic states, 2 runs (90 to 92 atoms): 46 to 135 s each on 16 vCPUs (Intel Xeon).", "RPBE single point on a slab, with a search for lower electronic states, 2 runs (90 to 92 atoms): 50 to 58 s each on 16 vCPUs (Intel Xeon).", "rev-vdW-DF2 force constants of an adsorbate by finite differences in the DFT code (92 atoms): 136 s on 16 vCPUs (AMD EPYC)."]}